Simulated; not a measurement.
{"formula": "Li4Ba3Sn8", "space_group": "C2/m", "property": "relaxed structure and formation energy", "method": {"name": "r²SCAN", "program": "dft", "known_error": "On alloys and other crystals with few anions or none in our tests, it missed measured formation enthalpies by 0.05 eV per atom and volumes by 1.5% on average. Its competing phases and elements may have used one too. Put on one zero, their energies agreed within 0.13 meV per atom in nine of ten, but about one magnetic run in fifty ended in another state."}, "notes": ["A learned potential took the relaxation's first steps, and DFT finished it. No distortion of lower symmetry was looked for, except any that an order of spins or orbitals brings, so the crystal may be unstable against one.", "The values with spin–orbit coupling rest on a further run, with no atom moved. All the others leave it out.", "The hull is built from a list of measured and predicted phases of these elements, in the same method. Most of those were relaxed by a learned potential and then loosely by DFT, which in a few left the potential's cell as it was.", "The states at the Fermi level are averaged over about 0.1 eV.", "A label such as Li1 counts that element's sites, in the structure's order.", "The formation energy is relative to bcc Li, bcc Ba and grey Sn.", "Our list of phases has no other structure of this formula, so none was compared.", "r²SCAN puts grey tin, the reference for Sn, about 0.1 eV per atom too far below white tin, the metal (against the real difference in Mehl et al., arXiv:2010.07168). So a metal's formation energy can be about 0.1 eV too high for each Sn atom, as our fit to measured intermetallics also finds, with a wide scatter. That changes its energy above the hull only where elemental Sn is a competing phase."], "values": {"formation_energy_eV_per_atom": -0.589, "energy_above_hull_meV_per_atom": 0, "cohesive_energy_eV_per_atom": 3.16, "band_gap_eV": 0.0, "states_at_fermi_level_per_eV_per_atom": 0.14, "unenhanced_sommerfeld_coefficient_mJ_per_K2_per_mol_of_atoms": 0.32, "density_g_per_cm3": 5.39, "volume_Å3_per_atom": 28.55, "magnetic_order": "none", "formation_energy_with_spin_orbit_eV_per_atom": -0.591, "band_gap_with_spin_orbit_eV": 0.0, "states_at_fermi_level_with_spin_orbit_per_eV_per_atom": 0.14, "dimensions_of_bonding": 3, "is_polar": false, "nearest_neighbours_Å": {"Li–Sn": 2.78, "Sn–Sn": 2.9, "Ba–Sn": 3.58}, "neighbours": {"Li1": "6 Sn (2 at 2.78, 2 at 2.87 and 2 at 3.25 Å), 1 Li at 2.94 Å and 2 Ba at 3.73 Å", "Li2": "5 Sn (1 at 2.93, 2 at 2.98 and 2 at 3.00 Å), 5 Ba at 3.69 to 4.12 Å and 2 Li at 4.13 Å", "Ba1": "10 Sn (2 at 3.66, 4 at 3.67 and 4 at 3.75 Å) and 6 Li (4 at 3.73 and 2 at 3.94 Å)", "Ba2": "10 Sn at 3.58 to 3.88 Å and 6 Li at 3.69 to 4.19 Å [1 more Sn at 4.28 Å]", "Sn1": "3 Li (2 at 2.87 and 1 at 2.93 Å), 2 Sn at 2.96 Å and 4 Ba (1 at 3.66, 2 at 3.67 and 1 at 3.75 Å)", "Sn2": "2 Li at 2.78 Å, 3 Sn (1 at 2.90 and 2 at 2.95 Å) and 3 Ba (1 at 3.58 and 2 at 3.67 Å) [1 more Ba at 4.28 Å]", "Sn3": "4 Sn (3 at 2.95 to 3.12 and 1 at 3.62 Å), 3 Li (1 at 2.98, 1 at 3.00 and 1 at 3.25 Å) and 4 Ba at 3.75 to 3.88 Å"}, "lowest_mixture_of_other_formulas": [{"formula": "BaSn2", "space_group": "P-3m1", "share_of_atoms": 0.6, "formation_energy_eV_per_atom": -0.696, "structure_is_from": "the Materials Project"}, {"formula": "Li7Sn3", "space_group": "P2_1/m", "share_of_atoms": 0.333, "formation_energy_eV_per_atom": -0.431, "structure_is_from": "the Materials Project"}, {"formula": "LiSn", "space_group": "I4_1/amd", "share_of_atoms": 0.067, "formation_energy_eV_per_atom": -0.329, "structure_is_from": "the Materials Project"}], "energy_above_that_mixture_meV_per_atom": -6}, "structure": {"cell": {"a": 18.7, "b": 6.743, "c": 6.863, "beta": 98.29}, "sites": [["Li", "4g", 0, 0.2178, 0], ["Li", "4i", 0.2123, 0, 0.6266], ["Ba", "2c", 0, 0, 0.5], ["Ba", "4i", 0.3227, 0, 0.1906], ["Sn", "4i", 0.1288, 0, 0.9561], ["Sn", "4i", 0.4842, 0, 0.701], ["Sn", "8j", 0.1495, 0.2687, 0.3017]], "relaxed_in": "r²SCAN", "before_relaxation": {"source": "a calculated one from the Materials Project", "space_group": "C2/m", "cell": {"a": 18.724, "b": 6.734, "c": 6.883, "beta": 98.29}, "sites": [["Li", "4g", 0, 0.219, 0], ["Li", "4i", 0.213, 0, 0.6303], ["Ba", "2c", 0, 0, 0.5], ["Ba", "4i", 0.3233, 0, 0.1878], ["Sn", "4i", 0.1283, 0, 0.9554], ["Sn", "4i", 0.4831, 0, 0.6997], ["Sn", "8j", 0.15, 0.2658, 0.3027]]}}, "notes_on_the_results": {"notes": ["The relaxed crystal is itself among the listed phases, one from the Materials Project, and the Materials Project or the COD lists a sample in its space group.", "No moments survive from a start with parallel spins.", "It has no gap, as the valence and conduction bands overlap, by at least 0.54 eV.", "With spin–orbit coupling it has no gap, as the valence and conduction bands overlap by at least 0.55 eV. Without it there is none, as they overlap by at least 0.54 eV. The two overlaps come from different k-points, so a change in them needn't all be the coupling's."]}, "run_times": {"relaxation_and_ground_state": ["r²SCAN single point (15 atoms, 30 k-points, spin-polarised): 25 s on 4 vCPUs (AMD EPYC).", "r²SCAN single point, 3 runs (15 atoms): from 7 s (100 k-points, light settings) to 13 s (100 k-points, spin-polarised, light settings) on 16 vCPUs (AMD EPYC), summing to 33 s.", "r²SCAN relaxation (15 atoms, 100 k-points, 6 steps): 15 s on 16 vCPUs (AMD EPYC).", "r²SCAN single point with band energies, 3 runs (15 atoms, 120 k-points): from 14 s (bands at 41 k-points) to 23 s (bands at 154 k-points) on 16 vCPUs (AMD EPYC), summing to 52 s.", "r²SCAN single point with density of states (15 atoms, 50 k-points, 400-point k-mesh for the density of states): 19 s on 16 vCPUs (AMD EPYC).", "r²SCAN+SOC single point with density of states (15 atoms, 50 k-points, 400-point k-mesh for the density of states): 65 s on 16 vCPUs (AMD EPYC).", "r²SCAN+SOC single point with band energies (15 atoms, 50 k-points, bands at 12 k-points): 34 s on 16 vCPUs (AMD EPYC).", "Together these used 60 vCPU-minutes."]}}